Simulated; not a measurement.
{"formula": "ZrPtGe", "space_group": "Pnma", "property": "dilute substitutional solute", "of": {"solute": "B", "on_the_site_of": "Ge"}, "method": {"name": "r²SCAN supercell, relaxed in a fixed cell and corrected for its strain", "program": "dft", "known_error": "In pure non-magnetic metals, plain r²SCAN missed 22 measured heats of solution by 0.13 eV on average and up to 0.5, 32 changes of volume by 0.6 Å³ and up to 3.8, with transition metals' the worst, and 18 bindings with a vacancy by 0.07 eV and up to 0.2, and all three heats at saturation were 0.3 to 0.7 eV too high; no compound was checked."}, "notes": ["One atom of B took the place of one of Ge in a supercell of 48 atoms that repeats every 10.2 Å, and the atoms were relaxed in the fixed cell.", "The values leave out spin–orbit coupling.", "The remaining notes are on the crystal's structure and ground state.", "A real form can lie above another if it is made at high pressure or temperature. DFT can also misrank two forms, as r²SCAN puts rutile above anatase, and hcp Co above bcc."], "values": {"replaces": "Ge", "heat_of_solution_from_its_element_eV": 0.21, "chemical_potential_of_the_replaced_atom_for_that_heat_from_its_element_eV": -0.78, "heat_of_solution_at_saturation_eV": 1.12, "change_of_volume_Å3_per_solute_atom": -8.3}, "structure": {"cell": {"a": 6.694, "b": 3.987, "c": 7.699}, "sites": [["Zr", "4c", 0.0271, 0.25, 0.1831], ["Pt", "4c", 0.1443, 0.25, 0.5642], ["Ge", "4c", 0.2543, 0.25, 0.8791]], "relaxed_in": "r²SCAN", "starting_structure": "a measured one from the Crystallography Open Database"}, "ground_state": {"method": "r²SCAN", "program": "dft", "energy_above_hull_meV_per_atom": 58, "magnetic_order": "none"}, "notes_on_the_results": {"notes": ["Its heat of solution on Ge is 0.21 eV, counted from α-rhombohedral B (space group R-3m). That is for the growth of the host that favours the solute most, with a chemical potential, counted from the element at 0 K, of −0.78 eV for Ge, in equilibrium with solid ZrPt from the Materials Project. At saturation the heat on Ge is 1.12 eV, with chemical potentials, counted from the elements at 0 K, of −0.88 eV for B and −0.74 eV for Ge, in equilibrium with solid ZrPt₃ from the Materials Project, solid ZrB₂ from the Materials Project and solid Zr₇Pt₁₀ from the Materials Project. The higher the heat at saturation, the less dissolves there. The other elements' sites weren't calculated, and may be cheaper.", "Relaxing moves the nearest atoms: 4 Pt by between 0.24 Å inwards and 0.02 Å outwards; 5 Zr by 0.11 Å inwards. The B ends 0.15 Å off the site, and as nearest neighbours has 4 Pt at 2.33 to 2.81 Å and 5 Zr at 2.58 to 2.89 Å. By the cell's stress and the host's bulk modulus, each atom of B would shrink the crystal by 8.3 Å³, or 48% of a mean atom's volume. For the fixed cell's strain, 0.03 eV has been taken off its energy there. This state has no moments, and no run started with one on the solute.", "No site between the atoms was calculated, and B usually prefers one in a metal. The cell was relaxed again after the B had been pushed 0.3 Å off its place, so that no symmetry could hold it. That gained no more than 0.02 eV. A lower form may still have been missed. Zero-point motion and the entropy of vibrations are left out.", "The remaining notes are on the crystal's structure and ground state.", "The crystal lies 58 meV per atom above another structure of this formula, one built by analogy with a form of TiPtGe, in space group F-43m."]}, "run_times": {"this_property": ["Choice of a supercell: 3 s on 16 vCPUs (AMD EPYC).", "r²SCAN single point, 5 runs: from 16 s (12 atoms, 768 k-points) to 2.0 min (48 atoms, 192 k-points) on 16 vCPUs (AMD EPYC), summing to 4.1 min.", "r²SCAN relaxation in a fixed cell, 3 runs (48 atoms, 3×3×3 k-mesh): from 45 s (4 steps) to 66 s (6 steps) on 16 vCPUs (AMD EPYC), summing to 2.7 min.", "Together these used 1.8 vCPU-hours.", "Its runs, timed or not, include those on the perfect crystal, but not any shared ones behind its elements' energies and its competing phases."]}}